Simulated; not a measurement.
{"formula": "BaGeF6", "space_group": "Fm-3m", "property": "refractive index and optical absorption", "method": {"name": "r²SCAN by independent particles, moved to HSE06's gap, without excitons, local fields, phonons or spin–orbit coupling", "program": "dft", "known_error": "In our tests on 54 crystals with direct gaps over 1.2 eV, it missed the refractive index measured below the gap by 3% on average, while Abbe numbers were about a quarter too high, and absorption near the edge was often only half the measured."}, "notes": ["The onsets rest on HSE06's gap, which is too narrow in such halides, and leave out excitons, which lower a real edge and so take back part of that error. In our tests on five, that gap lay from 1.5 eV under the measured edge of absorption to 0.3 above it.", "The remaining notes are on the crystal's structure and ground state.", "The gap of a halide in r²SCAN is typically 25 to 35% too narrow, by our tests."], "structure": {"cell": {"a": 8.776}, "sites": [["Ba", "4a", 0, 0, 0], ["Ge", "4b", 0.5, 0.5, 0.5], ["F", "24e", 0.2948, 0, 0]], "relaxed_in": "r²SCAN", "starting_structure": "a calculated one from the Alexandria database"}, "values": {"refractive_index_at_long_wavelengths": 1.34, "electronic_permittivity": 1.79, "refractive_index_at_589_nm": 1.34, "abbe_number": 98, "onset_of_direct_absorption_at_1_per_μm_eV": 9.39, "onset_above_band_gap_eV": 0.73, "onset_of_direct_absorption_at_10_per_μm_eV": 9.76, "direct_absorption_at_589_nm_per_μm": 0, "efficiency_of_an_ideal_solar_cell_0.5_μm_thick_by_direct_absorption_percent": 0.0}, "ground_state": {"method": "r²SCAN", "program": "dft", "energy_above_hull_meV_per_atom": 81, "magnetic_order": "none"}, "notes_on_the_results": {"notes": ["Every transition is moved up by 1.34 eV, which makes the least direct gap 8.67 eV, as in HSE06. That is also its band gap.", "The transition across r²SCAN's least direct gap, at Γ, is forbidden or nearly so: its Kane energy 2|p|²/m is under 0.01 eV. The first transition at that point whose mean Kane energy is 1 eV or more lies 0.73 eV higher.", "Direct absorption that is under 1 per μm, but can still matter in a thick piece, begins at the least direct gap of 8.67 eV.", "Up to 16 eV, the mean ε₂, smoothed by 0.1 eV, has peaks of 1.9 at 10.4 eV, 1.6 at 13.0 eV and 1.9 at 14.2 eV.", "The remaining notes are on the crystal's structure and ground state.", "The crystal lies 81 meV per atom above another structure of this formula, a measured one (COD 1010206) in space group R-3m."]}, "run_times": {"this_property": ["HSE06 single point with band energies (8 atoms, 3×3×3 k-mesh, bands at 3 k-points): 8 s on 16 vCPUs (AMD EPYC).", "r²SCAN single point with independent-particle optics (8 atoms, 5×5×5 k-mesh, 76 bands, k·p interpolation between the k-points): 28 s on 4 vCPUs (AMD EPYC).", "r²SCAN single point with independent-particle optics (8 atoms, 5×5×5 k-mesh, 1 k-point for the optics, 29 empty bands): 7 s on 4 vCPUs (AMD EPYC).", "Together these used 4.5 vCPU-minutes."]}}